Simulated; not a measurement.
{"formula": "In6IrO12", "space_group": "R-3", "property": "vacancy", "of": {"defect": "O vacancy", "charge": 0}, "method": {"name": "r²SCAN supercell, relaxed in a fixed cell", "program": "dft", "known_error": "In 25 pure metals the vacancy's energy was 0.3 eV from the measured one on average and up to 1.1 eV off, and O's in twelve oxides 0.8 eV and up to 1.9; no alloy or metallic compound was checked, and of magnetic compounds only two oxides, whose O vacancies were 0.3 and 0.9 eV too high."}, "notes": ["Only the neutral defect was calculated, though in a crystal with a gap a charged one may cost less.", "An element's sites are numbered in the order in which the structure lists them.", "The values leave out spin–orbit coupling.", "The remaining notes are on the crystal's structure and ground state.", "With spin–orbit coupling a gap in r²SCAN is usually too narrow, so it needn't be nearer the real one than the gap without.", "The magnetic orders were compared without spin–orbit coupling, which is strong on Ir, and can change which is lowest.", "r²SCAN can choose the wrong magnetic order, or give one to a crystal that really has none."], "caution": "The crystal's structure or ground state is in some doubt; see the notes after the results.", "values": {"formation_energy_with_its_atom_put_in_its_element_eV": null, "element_as": null, "change_of_net_moment_muB": null}, "structure": {"cell": {"a": 9.476, "c": 8.977}, "sites": [["In", "18f", 0.0367, 0.2514, 0.6458], ["Ir", "3a", 0, 0, 0], ["O", "18f", 0.0224, 0.2201, 0.3956], ["O", "18f", 0.0252, 0.1834, 0.8849]], "relaxed_in": "r²SCAN", "starting_structure": "a calculated one from the Alexandria database"}, "ground_state": {"method": "r²SCAN", "program": "dft", "energy_above_hull_meV_per_atom": 22, "magnetic_order": "antiferromagnetic"}, "notes_on_the_results": {"notes": ["Its energy isn't settled. It changes the moments of atoms over 5.1 Å away by up to 0.4 μB, so the supercell has left the crystal's magnetic state. In a supercell of 114 atoms that repeats every 11.3 Å, the calculation gave 1.74 eV for the vacancy on O1, against O₂ molecules. The cell's net moment changed by 2.00 μB. A lone vacancy's energy in this crystal may be very different, so nothing here counts as a value. A learned potential (PET-OMat) gave DFT its first guess.", "The remaining notes are on the crystal's structure and ground state.", "The ground state's band edges weren't searched for again with spin–orbit coupling, so its gap with that may be too wide.", "Without a U, the gap in r²SCAN of a compound with moments on an open d shell can be several times too narrow."]}, "run_times": {"this_property": ["The learned potential PET-OMat, relaxations of a supercell with a vacancy (113 atoms, 6 defect positions): 4.1 min on 16 vCPUs (AMD EPYC).", "r²SCAN relaxation in a fixed cell, 15 runs (8 k-points, spin-polarised): from 2.2 min (113 atoms, 7 steps) to 11 min (113 atoms, 11 steps) on 16 vCPUs, summing to 91 min.", "r²SCAN single point, 12 runs (spin-polarised): from 22 s (38 atoms, 24 k-points) to 9.8 min (113 atoms, 36 k-points) on 16 vCPUs, summing to 44 min.", "Together these used 37 vCPU-hours.", "Its runs, timed or not, include those on the perfect crystal, but not any shared ones behind its element's energy."]}}